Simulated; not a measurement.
{"film": "amorphous In–La oxide (In:La = 5:1)", "defect": "an oxygen vacancy", "series": "Oxygen vacancies in amorphous In–La oxide (In:La = 5:1), from site to site", "method": "Plane-wave PAW DFT in our DFT code, at the one k-point (¼, ¼, ¼) and at the film's own fixed lattice. r²SCAN found the structures, with the middle of a smooth cutoff at 330 eV in the searches and then at 540 eV. HSE06, DD-PBE0 and HISS are single points at those structures, at 510 eV. DD-PBE0 has 1/ε∞ = 0.245 of exact exchange, by the film's calculated ε∞, and HISS is a double range-separated hybrid. An even number of electrons was relaxed without spin, and then tested for a lower magnetic state in r²SCAN, but in the hybrids only at saddles with a narrow gap. \"HSE06, relaxed\" is no single point, but has each structure converged again in HSE06. At each charge DFT relaxed starting structures about the site, and for a full shell that stayed there a learned potential proposed more. The lowest form at the site was taken, which needn't be the lowest in the cell. Where hops were searched, it then settled, step by step, into any lower minimum that it reaches with its electrons kept, either over less than 0.2 eV or, if that minimum is no hop away, by a way no higher than its lowest hop. Values are for the settled form unless they say otherwise. A vacancy lies at that O site of the perfect film which is left over when all O are matched to those by the least movement, so it can move while trapped electrons stay on some of the same metals. An ionised one often settles at another site, and its main level then includes that move. Annealing, which wasn't done, would let an ionised one find lower sites and the glass close up further about it, and so raise its levels. Where no other start held two electrons, some moved metals or an O by 1 to 3 Å to make room for them, and how fast such a form arises is unknown. A formation energy has the Fermi level at the conduction edge, counts O from ½O₂ and H from ½H₂ at rest, and has Kumagai and Oba's correction for a charge's images. A level (q/q′) is the Fermi level at which those charges tie. Levels are counted from the same method's conduction edge in the perfect cell, with its atoms at rest, so a negative one is in the gap and a positive one in the band. That edge is at Γ, from a 2×2×2 mesh. Electrons that spread over more than a quarter of the atoms are the band's, and give no value. Atoms' shares and charges, lengths and harmonic wavenumbers are r²SCAN's. A free energy adds the ideal gas and three modes for each atom that comes or goes, and no other change in the film's vibrations or edges. To see whether the glass itself had relaxed, each full shell's form was undone, with any missing O put back in the best of up to 25 holes. A form one hop away wasn't, and may include such a gain. It's the end of one of the lowest few hops, and others may end lower. A metal counts as bonded to O and to H within 2.65 and 2.45 Å for In and 3.2 and 2.9 Å for La. A bond to O is broken or made if it passes that by 0.15 Å on both sides. Coordinates are in Å from the O, the vacant site, the H or the middle of two H.", "film's_making": "The film is modelled by 6 cubic and periodic cells of 150 atoms, with no surface and no hydrogen of their own. They're fully oxidised (In at +3, La at +3), so no cation dopes them, and they have no carriers. A learned potential cooled each from a melt, at 30 K/ps from 1,900 to 700 K, at no pressure. Its cations began mixed at random, and cells so small can't show whether they would separate. r²SCAN relaxed the cells to zero pressure, though a cube keeps a shear stress, mostly of 1 to 2 GPa, and aged them: it put a vacancy (neutral, and +2) or a proton at each O, or a hydride beside each metal atom, relaxed, undid that and relaxed again, and kept forms that were over 0.04 eV lower with no O–O or metal–metal bond. A wider search can still find lower ones. A sputtered or ALD film isn't made so, and its structure may differ.", "known_errors": "A random sample of defects was repeated, across some tens of amorphous oxides of In or Sn with various other cations. At the same structures, 34 r²SCAN levels differed in VASP by 0.03 eV, and 70 formation energies by 0.05 (root mean squares; 2 and 4% of the gap). From each method's conduction edge, 136 levels lay on average 0.53 eV higher in r²SCAN than in the RPA with G₀W₀'s edge, and 0.38 higher in HSE06 (20 and 14% of G₀W₀'s gap). DD-PBE0's and HISS's differed from the RPA's by 2 and 4% of it (root mean squares), though their gaps are 19 and 23% wider. None of those was a one-electron level, or that of a hydroxyl's own search. The following tests are of the same methods in amorphous In–Ga–Zn oxides, and not in this film. At 34 sites r²SCAN's search was repeated with twice the effort and another seed. Of their 60 forms, 49 kept their energy within 0.05 eV. Seven came out lower, by up to 0.4 eV (about 30% of r²SCAN's gap), and four higher, by up to 0.75. Forms in five compositions were relaxed again in cells eight times as large, in r²SCAN at the lower cutoff and with no new search. Some bare vacancies then gave their electrons to the band, and fell by 0.4 to 1.5 eV (30% of r²SCAN's gap or more), so the small cell can hold forms that a film wouldn't. They were all three neutral ones whose filled level lay within 0.3 eV of the conduction edge, three of 13 from there to 0.7, and seven of nine at +1 within 0.6, but none of 13 deeper forms. With electrons kept at the defect, 39 levels moved by 0.05 eV (root mean square; 4% of that gap), and 81 formation energies by 0.06, but 20 others, in which more than five atoms move over 0.5 Å, by 0.18 (15%). Where the ionised vacancy barely stays at its site, how far it settles depends on the search. ", "lab_check": "Nothing that this method gives for defects in this film has been checked against measurements. Against six measured amorphous oxides with Sn or Mg, HSE06's gaps were on average 31% too narrow, and HISS's and DD-PBE0's 12 and 15% off (root mean squares). What follows is of the same method in oxides of In, Ga and Zn alone. We found no measured thermodynamic level or formation energy of this defect in an amorphous film, so those and their trends with composition are unchecked. In crystalline ZnO, each method makes the vacancy deep, with no stable +1 charge, as is observed. Its filled level's depth there was 32% (1.0 eV) less than its absorption peak's energy in HSE06, which misses our bar of 0.8 eV, and 9 to 11% less in DD-PBE0 and HISS. With no bar set, 53 neutral vacancies' filled levels in amorphous InGaZnO₄ were compared with the mean optical depths of states in two sorts of transistor, which were put down to vacancies only by comparison with DFT. On average HSE06's were 17 and 31% too shallow, DD-PBE0's 36 and 13% too deep, and HISS's within 15%. HSE06's gap of amorphous InGaZnO₄ is 21% under measured ones, and DD-PBE0's and HISS's are 8 to 9% over.", "cell": {"atoms": "In50 La10 O90", "side_Å": 12.8, "film's_density_g/cm³": 6.82}, "site": "cell 1, site 112 (In4), an O that was chosen at random, apart from its cell's others", "that_O_in_the_perfect_film": {"its_metals_(and_how_many_O_each_has)": "In at 2.12 Å (5 O), In at 2.17 Å (6 O), In at 2.28 Å (6 O), In at 2.41 Å (5 O)", "Bader_charge_e": -1.28, "electron's_potential_energy_over_the_mean_at_O_eV": -0.36, "atoms_within_3.5_Å_xyz": "O 0.00 0.00 0.00; In 0.40 -2.07 0.22; In 1.65 1.38 -0.33; In -1.93 0.04 -1.21; In 0.22 0.12 2.39; O 1.91 1.20 1.81; O -0.64 -1.00 -2.66; O -1.71 0.84 2.25; O 2.34 -1.53 1.11; O -0.25 -2.01 2.28; O -2.75 -1.32 0.28; O 1.64 1.29 -2.45; O 0.62 3.27 -0.61; O -2.79 1.87 -0.59"}, "cell's_gap_eV": {"r²SCAN": 1.59, "HSE06": 2.47, "DD-PBE0": 3.13, "HISS": 3.3, "HSE06, relaxed": 2.56}, "calculated_static_permittivity_in_the_correction": 17.0, "charges": [{"charge": "+2", "starting_structures": "27, of which 5 went to another place or bonding", "has_settled_at_another_O_site": {"its_metals_(and_how_many_O_each_has)": "In at 2.17 Å (6 O), In at 2.21 Å (6 O), In at 2.39 Å (6 O), La at 2.39 Å (8 O)", "Bader_charge_e": -1.32, "electron's_potential_energy_over_the_mean_at_O_eV": 0.42}, "from_the_chosen_site_Å": 3.38, "film's_change": {"furthest_move": "O by 1.90 Å", "move_over_0.5_Å": "10 O and 2 In", "bonds_broken": "7 In–O", "bonds_made": "9 In–O and 2 La–O"}, "atoms_within_3.5_Å_xyz": "O -1.05 -1.50 0.21; In 1.04 -1.83 0.25; O -0.14 0.45 -2.31; O 2.40 -0.28 -0.23; In -0.49 1.95 1.49; La -2.25 0.45 -1.15; In 1.82 0.99 -1.92; O -0.80 0.25 2.75; O -2.55 1.22 1.03; O 1.62 1.85 1.79; O -0.35 3.13 -0.23; In -2.52 -0.84 1.80; O 1.09 -2.61 -1.66; O 1.28 -2.02 2.36; In -0.23 -1.65 -3.05", "formation_energy_eV": {"r²SCAN": 2.86, "HSE06": 3.09, "DD-PBE0": 3.68, "HISS": 4.21}, "of_which_the_images'_correction_in_r²SCAN_eV": 0.25, "a_lower_form_one_hop_away": {"hop": "the vacancy moves", "barrier_in_r²SCAN_eV": 0.56, "formation_energy_eV": {"r²SCAN": 2.04, "HSE06": 2.17, "DD-PBE0": 2.77, "HISS": 3.13, "HSE06, relaxed": 2.22}}, "formation_energy_at_the_chosen_site,_before_it_settles_eV": {"r²SCAN": 2.92, "HSE06": 3.14, "DD-PBE0": 3.74, "HISS": 4.25, "HSE06, relaxed": 3.19}}, {"charge": "+1", "starting_structures": "5, of which 5 gave electrons to the conduction band", "no_form": "r²SCAN found none here, and the hybrids weren't tried."}, {"charge": "0", "starting_structures": "35, of which 9 gave electrons to the conduction band", "trapped_electrons": {"of_the_highest_filled_level": "In with 4 O has 21% (and gains 0.64 e), In with 5 O has 11% (and gains 0.30 e)", "closest_of_those_metals": "In–In at 3.57 Å, against 3.71 in the perfect film"}, "film's_change": {"furthest_move": "In by 0.62 Å", "move_over_0.5_Å": "1 In", "bonds_broken": "1 In–O", "bonds_made": "2 In–O and 1 La–O"}, "atoms_within_3.5_Å_xyz": "In -0.09 -1.77 -0.01; In 1.63 1.34 -0.34; O -1.38 0.70 1.97; In 0.54 -0.12 2.50; In -2.21 0.12 -1.46; O -2.45 -1.35 0.12; O -0.73 -1.03 -2.57; O 1.88 1.33 1.75; O 2.27 -1.27 1.48; O -0.48 -2.04 2.24; O 1.60 1.26 -2.45; O 0.58 3.24 -0.61; O 1.66 -2.89 -0.97; O -2.87 1.90 -0.62", "trapped_electrons'_Kohn–Sham_level_eV": {"r²SCAN": -0.33, "HSE06": -0.69, "DD-PBE0": -1.3, "HISS": -0.99, "HSE06, relaxed": -0.88}, "formation_energy_eV": {"r²SCAN": 3.77, "HSE06": 3.6, "DD-PBE0": 3.63, "HISS": 4.19, "HSE06, relaxed": 3.59}}], "level_(+2/0)_from_the_conduction_edge_eV": {"r²SCAN": 0.46, "HSE06": 0.26, "DD-PBE0": -0.03, "HISS": -0.01}, "that_level_with_the_lower_forms_one_hop_away_eV": {"r²SCAN": 0.87, "HSE06": 0.72, "DD-PBE0": 0.43, "HISS": 0.53, "HSE06, relaxed": 0.69}, "stable_charge_at_the_conduction_edge,_before_any_hop": {"r²SCAN": "+2", "HSE06": "+2", "DD-PBE0": "0", "HISS": "0"}, "those_methods_agree_on_it": false, "levels_with_every_charge_at_the_chosen_site_eV": {"(+2/0)": {"r²SCAN": 0.43, "HSE06": 0.23, "DD-PBE0": -0.05, "HISS": -0.03, "HSE06, relaxed": 0.2}}, "notes": ["At charge +2, relaxing in HSE06 led to another structure, with a move of 0.6 Å, so that has no value.", "At charge 0, r²SCAN's search found a way under 0.2 eV high on which it gives electrons to the conduction band.", "In DD-PBE0 and HISS, the other charge is the stable one after that hop."], "note_on_the_runs": "A run of rough relaxations has up to four, with the time of all and the steps of the longest.", "run_times": ["rough r²SCAN relaxations of a search, in our DFT code, 44 runs (149 to 150 atoms): 53 to 1,689 s each on 4 vCPUs (AMD EPYC, AMD EPYC 9755, Intel Xeon).", "relaxations with a learned potential, and not DFT, 2 runs (149 atoms): 8 to 9 s each on one shared H100.", "r²SCAN relaxation and single point, in our DFT code, 5 runs (149 to 150 atoms): 198 to 683 s each on 8 vCPUs (AMD EPYC, AMD EPYC 9755, Intel Xeon).", "single points in HSE06, DD-PBE0, HISS, with the search for lower states, in our DFT code, 4 runs (149 to 150 atoms): 37 to 51 s each on one H100.", "HSE06 relaxation and single point, in our DFT code, 4 runs (149 to 150 atoms): 22 to 24 s each on one H100.", "the molecule O₂ in each method, in our DFT code (2 atoms): 634 s on 8 vCPUs (Intel Xeon).", "r²SCAN force constants by finite differences, in our DFT code (150 atoms): 426 s on 8 vCPUs (AMD EPYC 9755).", "single points in r²SCAN, HSE06, DD-PBE0, HISS, with the search for lower states, in our DFT code (150 atoms): 109 s on one H100.", "single points in HSE06, with the search for lower states, in our DFT code (150 atoms): 38 s on one H100."]}